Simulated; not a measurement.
{"formula": "LiTl4Np3Te8", "space_group": "R-3m", "property": "relaxed structure and formation energy", "method": {"name": "r²SCAN+rVV10", "program": "dft", "known_error": "On compounds of Pa to Cm in our tests, with or without rVV10, it missed over 50 measured formation enthalpies by 0.07 to 0.08 eV per atom and 147 volumes by 2.2% on average."}, "notes": ["A learned potential took the relaxation's first steps, and DFT finished it. No distortion of lower symmetry was looked for, except any that an order of spins or orbitals brings, so the crystal may be unstable against one.", "The values with spin–orbit coupling rest on a further run, with no atom moved and the spins started along c. All the others leave it out. With Pa to Cm we haven't tested the coupling's effect on the formation energy against measurement, and it can differ much between functionals and between programs.", "The hull is built from a list of measured and predicted phases of these elements, in the same method. Most of those were relaxed by a learned potential and then loosely by DFT, which in a few left the potential's cell as it was.", "In our tests the cohesive energies of Th to Cm missed by up to 1 eV per atom.", "Without spin–orbit coupling, which lowers free atoms of Tl, Pb, Bi and Po, the cohesive energy is too high.", "The states at the Fermi level are averaged over about 0.1 eV.", "A label such as Tl1 counts that element's sites, in the structure's order.", "The formation energy is relative to bcc Li, hcp Tl, α-Np and trigonal Te.", "Our list of phases has no other structure of this formula, so none was compared.", "A partly filled 5f shell has several states in r²SCAN, and a calculation can end in one that is up to 0.1 eV per atom above the lowest, with another gap and another ranking of the magnetic orders. In our tests, r²SCAN's volumes for metals with moments on uranium, plutonium or americium ran from 6% too small to 15% too large.", "The moments on neptunium are the spins alone, without the orbital moment, which opposes the spin and is usually as large or larger. The real moments on neptunium, and their order, may be quite different, and in many such metals they vanish.", "Neptunium has no stable isotope, so this crystal is radioactive.", "r²SCAN+rVV10 can give a metal moments that are too large, or that the real one lacks, and can choose the wrong order."], "values": {"formation_energy_eV_per_atom": -0.871, "energy_above_hull_meV_per_atom": 48, "cohesive_energy_eV_per_atom": 3.73, "band_gap_eV": 0.0, "states_at_fermi_level_per_eV_per_atom": 0.46, "unenhanced_sommerfeld_coefficient_mJ_per_K2_per_mol_of_atoms": 1.08, "density_g_per_cm3": 7.79, "volume_Å3_per_atom": 34.07, "magnetic_order": "ferromagnetic", "kind_of_order_is_decided_in_this_method": true, "net_moment_μB_per_formula_unit": 10.25, "formation_energy_with_spin_orbit_eV_per_atom": -0.822, "band_gap_with_spin_orbit_eV": 0.0, "states_at_fermi_level_with_spin_orbit_per_eV_per_atom": 0.42, "dimensions_of_bonding": 3, "is_polar": false, "nearest_neighbours_Å": {"Np–Te": 3.09, "Li–Te": 3.1, "Tl–Te": 3.4}, "neighbours": {"Li": "6 Te at 3.10 Å [LiTe₆ octahedron]", "Tl1": "6 Te at 3.42 Å [TlTe₆ octahedron, angles 80 to 100°]", "Tl2": "6 Te (2 at 3.40 and 4 at 3.43 Å) [TlTe₆ octahedron, angles 81 to 99°]", "Np": "6 Te (4 at 3.09 and 2 at 3.11 Å) [NpTe₆ octahedron]", "Te1": "3 Np at 3.11 Å and 3 Tl at 3.40 Å", "Te2": "2 Np at 3.09 Å, 1 Li at 3.10 Å and 3 Tl (1 at 3.42 and 2 at 3.43 Å)"}, "lowest_mixture_of_other_formulas": [{"formula": "TlNpTe2", "space_group": "R-3m", "share_of_atoms": 0.438, "formation_energy_eV_per_atom": -1.017, "structure_is_from": "OQMD"}, {"formula": "Tl9NpTe6", "space_group": "I4/m", "share_of_atoms": 0.25, "formation_energy_eV_per_atom": -0.52, "structure_is_by_analogy": true}, {"formula": "Np2Te5", "space_group": "Cmcm", "share_of_atoms": 0.219, "formation_energy_eV_per_atom": -1.069, "structure_is_by_analogy": true}, {"formula": "Li2Te", "space_group": "Fm-3m", "share_of_atoms": 0.094, "formation_energy_eV_per_atom": -1.178, "structure_is_from": "the Materials Project"}], "energy_above_that_mixture_meV_per_atom": 48}, "structure": {"cell": {"a": 8.852, "c": 24.1}, "sites": [["Li", "3a", 0, 0, 0], ["Tl", "3b", 0, 0, 0.5], ["Tl", "9d", 0.5, 0, 0.5], ["Np", "9e", 0.5, 0, 0], ["Te", "6c", 0, 0, 0.2595], ["Te", "18h", 0.1662, 0.8338, 0.5946]], "relaxed_in": "r²SCAN+rVV10", "before_relaxation": {"source": "a calculated one from the Alexandria database", "space_group": "R-3m", "cell": {"a": 8.886, "c": 24.368}, "sites": [["Li", "3a", 0, 0, 0], ["Tl", "3b", 0, 0, 0.5], ["Tl", "9d", 0.5, 0, 0.5], ["Np", "9e", 0.5, 0, 0], ["Te", "6c", 0, 0, 0.2617], ["Te", "18h", 0.1649, 0.8351, 0.5971]]}}, "notes_on_the_results": {"notes": ["Through its 6 Te, Li shares edges with 6 Tl and 6 Np, and corners with 6 Tl. Through its 6 Te, Tl1 shares edges with 6 Tl and 6 Np, and corners with 6 Li. Through its 6 Te, Tl2 shares edges with 2 Li, 6 Tl and 4 Np, and corners with 6 Np. Through its 6 Te, Np shares edges with 2 Li, 6 Tl and 4 Np, and corners with 6 Tl.", "Its Fermi level lies about 0.8 eV below a gap of about 0.5 eV, with 2 holes between them for every 16 atoms. DFT can miss strong correlation in the 5f bands of neptunium, so the real states at the Fermi level may be quite different."]}, "run_times": {"relaxation_and_ground_state": ["The learned potential PET-OMat, first guess at the structure, which DFT may not use (16 atoms): 11 s on 4 vCPUs (Intel Xeon).", "r²SCAN+rVV10 single point (16 atoms, 25 k-points, spin-polarised): 3.6 min on 4 vCPUs (Intel Xeon).", "r²SCAN+rVV10 single point, 8 runs (spin-polarised, light settings): from 38 s (16 atoms, 108 k-points) to 7.9 min (32 atoms, 64 k-points) on 16 vCPUs, summing to 22 min.", "r²SCAN+rVV10 single point (64 atoms, 64 k-points, spin-polarised, light settings): 23 min on 32 vCPUs (Intel Xeon).", "r²SCAN+rVV10 relaxation, 6 runs (spin-polarised): from 7.1 min (16 atoms, 432 k-points, 2 steps) to 2.1 h (32 atoms, 36 k-points, 7 steps) on 16 vCPUs (Intel Xeon), summing to 3.9 h.", "r²SCAN+rVV10 relaxation (32 atoms, 256 k-points, spin-polarised, 2 steps): 3.0 h on 32 vCPUs (AMD EPYC).", "r²SCAN+rVV10 relaxation, with its SCF unconverged, 3 runs (spin-polarised): from 39 min (64 atoms, 25 k-points) to 94 min (32 atoms, 256 k-points) on 32 vCPUs (Intel Xeon), summing to 3.4 h.", "r²SCAN+rVV10 relaxation, out of memory, 2 runs (spin-polarised): 8 s (64 atoms, 25 k-points) and 10 s (32 atoms, 256 k-points) on 32 vCPUs (Intel Xeon).", "r²SCAN+rVV10 single point, with its SCF unconverged, 2 runs (64 atoms, 128 k-points, spin-polarised): 3.4 to 4.1 h each on 32 vCPUs.", "r²SCAN+rVV10 single point, out of memory (64 atoms, 128 k-points, spin-polarised): 4 s on 32 vCPUs (Intel Xeon).", "r²SCAN+rVV10 single point with band energies (16 atoms, 8×8×8 k-mesh, bands at 60 k-points, spin-polarised): 7.2 min on 16 vCPUs (Intel Xeon).", "r²SCAN+rVV10 single point with density of states (16 atoms, 50 k-points, 400-point k-mesh for the density of states, spin-polarised): 2.0 min on 16 vCPUs (Intel Xeon).", "r²SCAN+rVV10+SOC single point with density of states (16 atoms, 50 k-points, 400-point k-mesh for the density of states): 35 min on 16 vCPUs (Intel Xeon).", "Together these used 537 vCPU-hours."]}}